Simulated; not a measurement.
{"formula": "CsLaS2", "space_group": "R-3m", "property": "Seebeck coefficient against doping and temperature", "of": {"carriers": "holes"}, "method": {"name": "Boltzmann equation at a constant relaxation time, on HSE06's bands with spin–orbit coupling, as our own script fitted them to its levels and r²SCAN's", "program": "The DFT code and BoltzTraP2 26.3.1", "known_error": "In our only tests with gaps over 1 eV in r²SCAN, on three oxides and TiCoSb, whose gaps reach 2.2 eV, it fell short of all 14 measured coefficients, typically by a third. Our checks add no k-points between the lines that a note describes, so a value can occasionally be off by several times what they show, above all where many bands cross near an edge, as in a supercell."}, "notes": ["Each mass is that of one parabolic band with as many holes and the same conductivity or Seebeck coefficient.", "The values without an axis are for grains of all orientations side by side.", "While one sign of carrier conducts, the coefficient depends on how the relaxation time changes with energy, and not on its length. The second set of values has scattering in proportion to the density of states, which in doped crystals missed measurements by more, nearly always falling short, and sometimes had the wrong sign.", "Doping only moves the Fermi level in the static crystal's bands, which is crude at 10²¹ per cm³. Phonon drag and polarons are left out, and whether the crystal can be so doped or so heated isn't calculated.", "The remaining notes are on the crystal's structure and ground state.", "The gap in r²SCAN+rVV10 is typically 20 to 30% too narrow, by our tests."], "caution": "Some of these results are doubtful; see the notes after them.", "values": {"net_doping_per_cm3": [1e+18, 1e+19, 1e+20, 1e+21], "seebeck_coefficient_microvolt_per_K": {"300 K": [651, 455, 278, 127], "600 K": [781, 583, 386, 201], "900 K": [835, 636, 439, 246]}, "seebeck_coefficient_with_scattering_by_density_of_states_microvolt_per_K": {"300 K": [489, 294, 122, 43], "600 K": [653, 455, 263, 111], "900 K": [743, 544, 349, 174]}, "seebeck_coefficient_by_axis_microvolt_per_K": {"a": {"300 K": [639, 444, 268, 123], "600 K": [777, 579, 383, 200], "900 K": [836, 638, 440, 248]}, "c": {"300 K": [702, 505, 316, 139], "600 K": [793, 594, 397, 204], "900 K": [831, 632, 434, 237]}}, "conductivity_over_relaxation_time_1e18_per_ohm_m_s": {"300 K": [0.019, 0.18, 1.8, 14], "600 K": [0.013, 0.13, 1.3, 11], "900 K": [0.01, 0.1, 1.0, 9.5]}, "conductivity_over_relaxation_time_by_axis_1e18_per_ohm_m_s": {"a": {"300 K": [0.023, 0.22, 2.1, 16], "600 K": [0.015, 0.14, 1.4, 13], "900 K": [0.012, 0.12, 1.1, 11]}, "c": {"300 K": [0.011, 0.11, 1.1, 11], "600 K": [0.0092, 0.092, 0.91, 8.6], "900 K": [0.0075, 0.075, 0.74, 7.1]}}, "fermi_level_below_the_valence_band_top_eV": {"300 K": [-0.11, -0.05, 0.02, 0.1], "600 K": [-0.32, -0.2, -0.08, 0.06], "900 K": [-0.55, -0.37, -0.19, 0.0]}, "conductivity_mass_in_electron_masses": {"300 K": [1.5, 1.5, 1.6, 2.0], "600 K": [2.2, 2.2, 2.2, 2.5], "900 K": [2.8, 2.8, 2.8, 3.0]}, "seebeck_mass_in_electron_masses": {"300 K": [3.4, 3.5, 4.0, 4.8], "600 K": [4.6, 4.6, 4.7, 4.9], "900 K": [4.7, 4.7, 4.7, 4.7]}, "highest_power_factor_over_relaxation_time_1e10_W_per_m_K2_s": {"300 K": 24, "600 K": 46, "900 K": 57}, "doping_at_that_power_factor_per_cm3": {"300 K": 7e+20, "600 K": 1e+21, "900 K": 1e+21}, "seebeck_coefficient_at_that_power_factor_microvolt_per_K": {"300 K": 149, "600 K": 201, "900 K": 246}, "gap_of_these_bands_eV": 3.27}, "structure": {"cell": {"a": 4.31, "c": 24.087}, "sites": [["Cs", "3a", 0, 0, 0], ["La", "3b", 0, 0, 0.5], ["S", "6c", 0, 0, 0.2298]], "relaxed_in": "r²SCAN+rVV10", "starting_structure": "a calculated one from the Materials Project"}, "ground_state": {"method": "r²SCAN+rVV10", "program": "dft", "energy_above_hull_meV_per_atom": 0, "magnetic_order": "none"}, "notes_on_the_results": {"notes": ["The bands are r²SCAN's, corrected by a fit to HSE06's own levels at 56 k-points. Near the edges the fit misses a point that is left out of it by about 6 meV, on average.", "The bands have a gap of 3.27 eV, against a gap of 2.77 eV in r²SCAN with spin–orbit coupling. HSE06 places f bands only roughly, so these results would be unreliable if the narrow f bands of La lay near a band edge, which this calculation doesn't tell.", "Within 0.3 eV of their top, the valence bands have maxima at Γ (one valley), at a point near k = (0.26, 0, 1.01) (6 valleys, 0.06 eV lower), at Γ (one valley, 0.06 eV lower) and at Γ (one valley, 0.20 eV lower). Here k is in the reciprocal axes of the conventional cell. Valleys with a barrier of under 15 meV between them count as one. Where two bands cross, the interpolation can make the crossing look like a valley.", "The sums count the calculated bands' states within 1.2 eV of the band edges, with BoltzTraP2's limit on the Fermi function's argument (fd._FD_XMAX) set to 60. For the second set, our script finds the mean squared velocity at each energy in bins of 0.005 meV, on up to eight randomly shifted k-meshes.", "BoltzTraP2 interpolated the bands from 1,157 k-points that symmetry leaves distinct, and misses further points near the edges by about 1 meV. The crystal's lattice planes lie up to 8.0 Å apart, so each k-point near a band edge was put on a line of 16 across the zone, at right angles to those planes. As a check, the sums were repeated with lines of half as many, and with a Fourier series that is smoother from one line to the next, each time with other random shifts. That changes the given tables of Seebeck coefficients and conductivities by 2% or less, with a coefficient's size taken as at least 86 μV/K and at most 500.", "The highest power factor is sought among the dopings of 10¹⁷ to 10²¹ per cm³ that give the coefficient the carriers' own sign, and leave the Fermi level within 0.5 eV of the gap. At 600 and 900 K it is still rising at one of those limits."]}, "run_times": {"this_property": ["r²SCAN single point, 2 runs (4 atoms): 6 s (81 k-points) and 7 s (338 k-points) on 4 vCPUs (AMD EPYC).", "r²SCAN single point with band energies, 3 runs (4 atoms, 81 k-points): from 5 s (bands at 15 k-points) to 8 s (bands at 51 k-points) on 4 vCPUs (AMD EPYC), summing to 20 s.", "r²SCAN+SOC single point with band energies, 4 runs (4 atoms, 81 k-points): from 18 s (bands at 8 k-points) to 30 s (bands at 42 k-points) on 4 vCPUs (Intel Xeon), summing to 97 s.", "r²SCAN+SOC single point with band energies (4 atoms, 81 k-points, bands at 130 k-points): 16 s on 16 vCPUs (AMD EPYC).", "Gaussian-process model of a hybrid's correction to the bands, 3 runs: 1 to 2 s each on 4 vCPUs (AMD EPYC), summing to 4 s.", "HSE06+SOC single point with band energies, 2 runs (4 atoms, 49 k-points, light settings): 58 s (bands at 20 k-points) and 93 s (bands at 28 k-points) on 16 vCPUs (Intel Xeon).", "r²SCAN+SOC single point with band energies, 4 runs (4 atoms, 81 k-points): from 24 s (bands at 237 k-points) to 27 s (bands at 238 k-points) on 16 vCPUs (Intel Xeon), summing to 1.7 min.", "BoltzTraP2, band interpolation and Boltzmann transport, 3 runs (4 atoms, 6 bands): from 15 s (585 irreducible k-points) to 21 s (1,157 irreducible k-points) on 4 vCPUs (AMD EPYC), summing to 54 s.", "BoltzTraP2, band interpolation and search for valleys (4 atoms, 6 bands, 213 irreducible k-points): 6 s on 4 vCPUs (AMD EPYC).", "Together these used 85 vCPU-minutes."]}}